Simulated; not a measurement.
{"formula": "Zr6CuO", "space_group": "P-1", "property": "plasma frequency and Fermi velocity", "method": {"name": "r²SCAN", "program": "The DFT code and BoltzTraP2 26.3.1", "known_error": "In our tests on 28 metals, its plasma frequencies missed the measured ones by 13% in the median and were mostly too high, most of all in the magnets Fe and FeSn, at 1.7 and 2.6 times the measured."}, "notes": ["BoltzTraP2 interpolated the bands from 5734 irreducible k-points. The sums over the Fermi surface are at 300 K, without spin–orbit coupling. The plasma frequency is Drude's, unscreened. All electrons are taken to have one mean free path λ, which isn't calculated. Correlations that make electrons heavier are left out.", "The remaining notes are on the crystal's structure and ground state.", "r²SCAN binds monovalent Cu in oxides too weakly against divalent Cu and the metal, by about 0.1 eV for each Cu atom in our test against measurement. So it makes Cu₂O unstable against CuO and Cu, though the real one is stable."], "structure": {"cell": {"a": 5.058, "b": 5.721, "c": 5.876, "alpha": 81.24, "beta": 66.45, "gamma": 89.15}, "sites": [["Zr", "2i", 0.0965, 0.6347, 0.7589], ["Zr", "2i", 0.2557, 0.1723, 0.4952], ["Zr", "2i", 0.4287, 0.7174, 0.1498], ["Cu", "1a", 0, 0, 0], ["O", "1h", 0.5, 0.5, 0.5]], "relaxed_in": "r²SCAN", "starting_structure": "a calculated one from the Alexandria database"}, "values": {"plasma_frequency_eV": 2.7, "rms_fermi_velocity_1e5_m_per_s": 2.62, "resistivity_times_mean_free_path_1e-16_ohm_m2": 19.1, "lowest_plasma_frequency_eV": 2.16, "highest_plasma_frequency_eV": 2.98, "resistivity_times_mean_free_path_along_best_axis_1e-16_ohm_m2": 15.5, "resistivity_times_mean_free_path_along_worst_axis_1e-16_ohm_m2": 29.4}, "ground_state": {"method": "r²SCAN", "program": "dft", "energy_above_hull_meV_per_atom": 90, "magnetic_order": "none"}, "notes_on_the_results": {"notes": ["The plasma frequency is 2.98 eV at 22° from [101], 2.87 at 19° from [11−1] and 2.16 at 8° from [1−1−1], with a root mean square of 2.70. On their own k-mesh, these sums have 0.78 states per eV and atom at the Fermi level.", "The resistivity times λ is 15.5 × 10⁻¹⁶ Ω m² at 23° from a, 17.0 at 16° from [01−1] and 29.4 at 6° from [1−1−1], with a harmonic mean of 19.1."]}, "run_times": {"this_property": ["r²SCAN single point with band energies, 11 runs (8 atoms, 336 k-points): from 15 s (bands at 320 k-points) to 35 s (bands at 1,433 k-points) on 16 vCPUs (AMD EPYC), summing to 4.1 min.", "BoltzTraP2, band interpolation and Boltzmann transport, 3 runs (8 atoms): from 3 s (6 bands, 253 irreducible k-points) to 13 s (7 bands, 1,891 irreducible k-points) on 4 vCPUs (Intel Xeon), summing to 20 s.", "BoltzTraP2, band interpolation and Boltzmann transport (8 atoms, 7 bands, 5,734 irreducible k-points): 66 s on 32 vCPUs (Intel Xeon).", "Together these used 1.7 vCPU-hours."]}}